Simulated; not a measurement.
{"formula": "TiVGa2", "space_group": "P4/mmm", "property": "Bader charges", "method": {"name": "r²SCAN, with Bader's analysis of the density", "program": "our DFT code", "known_error": "In our tests on over 100 crystals, our DFT code's and VASP's mean charges of an element differed by 0.01 e in the median, and by about 0.3 e at most, in perchlorates, where our DFT code's match a calculation with all the electrons."}, "notes": ["A Bader charge is not an oxidation state: in a salt it's usually smaller, and in an alloy it also counts how the atoms share the space.", "Our own script averages the atoms' charges, and gives any maximum of the density on a bond between two like atoms of a non-metal or metalloid to those atoms.", "Electrons between the atoms, as in an electride, count as an atom's unless the density has a maximum there.", "The remaining notes are on the crystal's structure and ground state.", "r²SCAN can give a metal moments that are too large, or that the real one lacks, and can choose the wrong order."], "structure": {"cell": {"a": 3.877, "c": 3.944}, "sites": [["Ti", "1a", 0, 0, 0], ["V", "1c", 0.5, 0.5, 0], ["Ga", "2e", 0, 0.5, 0.5]], "relaxed_in": "r²SCAN", "starting_structure": "a calculated one from the Alexandria database"}, "values": {"mean_charges_e": {"Ti": 1.05, "V": 0.51, "Ga": -0.78}, "mean_basin_volumes_Å3": {"Ti": 11.1, "V": 12.9, "Ga": 17.7}}, "ground_state": {"method": "r²SCAN", "program": "our DFT code", "energy_above_hull_meV_per_atom": 3, "magnetic_order": "antiferromagnetic"}, "run_times": {"this_property": ["Our DFT code, r²SCAN single point with Bader charges (8 atoms, 810 k-points, spin-polarised): 52 s on 4 vCPUs (AMD EPYC)."]}}